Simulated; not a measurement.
{"formula": "LiMnHfS4", "space_group": "Imma", "property": "relaxed structure and formation energy", "method": {"name": "r²SCAN", "program": "dft", "known_error": "On compounds other than oxides and halides in our tests, it missed measured formation enthalpies by 0.06 eV per atom and volumes by 1.6% on average. Its competing phases and elements may have used any of our builds. Put on one zero, their energies agreed within 0.13 meV per atom in nine of ten, but about one magnetic run in fifty ended in another state."}, "notes": ["A learned potential took the relaxation's first steps, and DFT finished it. No distortion of lower symmetry was looked for, except any that an order of spins or orbitals brings, so the crystal may be unstable against one.", "The values with spin–orbit coupling rest on a further run, with no atom moved and the spins started along c. All the others leave it out.", "The hull is built from a list of measured and predicted phases of these elements, in the same method. Most of those were relaxed by a learned potential and then loosely by DFT, which in a few left the potential's cell as it was.", "In our tests the cohesive energies of 22 transition metals missed by 0.4 eV per atom on average, and a compound carries its elements' errors in proportion.", "A label such as S1 counts that element's sites, in the structure's order.", "Our list of phases has no other structure of this formula, so none was compared.", "r²SCAN can choose the wrong magnetic order, or give one to a crystal that really has none."], "caution": "Some of these results are doubtful; see the notes after them.", "structure": {"cell": {"a": 7.116, "b": 7.296, "c": 10.816}, "sites": [["Li", "4e", 0, 0.25, 0.6391], ["Mn", "4c", 0.25, 0.25, 0.25], ["Hf", "4a", 0, 0, 0], ["S", "8h", 0, 0.0307, 0.2394], ["S", "8i", 0.2435, 0.25, 0.0007]], "relaxed_in": "r²SCAN", "before_relaxation": {"source": "a calculated one from the Alexandria database", "space_group": "Imma", "cell": {"a": 7.366, "b": 7.442, "c": 10.209}, "sites": [["Li", "4e", 0, 0.25, 0.6325], ["Mn", "4c", 0.25, 0.25, 0.25], ["Hf", "4a", 0, 0, 0], ["S", "8h", 0, 0.0274, 0.247], ["S", "8i", 0.2377, 0.25, 0.0081]]}}, "values": {"formation_energy_eV_per_atom": -1.434, "energy_above_hull_meV_per_atom": 26, "cohesive_energy_eV_per_atom": 4.72, "band_gap_eV": 0.43, "gap_is_direct": false, "least_direct_gap_eV": 0.51, "density_g_per_cm3": 4.36, "volume_Å3_per_atom": 20.06, "magnetic_order": "antiferromagnetic", "kind_of_order_is_decided_in_this_method": true, "net_moment_μB_per_formula_unit": 0.0, "formation_energy_with_spin_orbit_eV_per_atom": -1.433, "band_gap_with_spin_orbit_eV": 0.43, "dimensions_of_bonding": 3, "is_polar": false, "nearest_neighbours_Å": {"Li–S": 2.37, "Mn–S": 2.4, "Hf–S": 2.52}, "neighbours": {"Li": "4 S (2 at 2.37 and 2 at 2.43 Å) [LiS₄ tetrahedron, angles 101 to 115°]", "Mn": "6 S (4 at 2.40 and 2 at 2.70 Å) [MnS₆ octahedron, uneven bonds, angles 84 to 96°]", "Hf": "6 S (4 at 2.52 and 2 at 2.60 Å) [HfS₆ octahedron, angles 86 to 94°]", "S1": "2 Mn at 2.40 Å, 1 Li at 2.43 Å and 1 Hf at 2.60 Å", "S2": "1 Li at 2.37 Å, 2 Hf at 2.52 Å and 1 Mn at 2.70 Å"}, "shortest_distances_of_other_pairs_Å": {"Mn–Mn": 3.56, "Hf–Hf": 3.65, "Mn–Hf": 3.72}, "lowest_mixture_of_other_formulas": [{"formula": "Li2HfS3", "space_group": "C2/m", "share_of_atoms": 0.429, "formation_energy_eV_per_atom": -1.739, "structure_is_from": "Alexandria"}, {"formula": "HfS2", "space_group": "P-3m1", "share_of_atoms": 0.214, "formation_energy_eV_per_atom": -1.804, "structure_is_from": "the Materials Project"}, {"formula": "MnS2", "space_group": "P-3m1", "share_of_atoms": 0.214, "formation_energy_eV_per_atom": -0.782, "structure_is_by_analogy": true}, {"formula": "MnS", "space_group": "F-43m", "share_of_atoms": 0.143, "formation_energy_eV_per_atom": -1.12, "structure_is_from": "the Materials Project"}], "energy_above_that_mixture_meV_per_atom": 26}, "notes_on_the_results": {"notes": ["Through its 4 S, Li shares corners with 6 Mn and 6 Hf. Through its 6 S, Mn shares edges with 2 Mn and 4 Hf, and corners with 6 Li. Through its 6 S, Hf shares edges with 4 Mn and 2 Hf, and corners with 6 Li.", "The formation energy is relative to bcc Li, antiferromagnetic δ-Mn (lower in r²SCAN than its usual form), hcp Hf and orthorhombic S₈.", "The MnS in the mixture lies 45 meV per atom below its usual form, which is in space group Fm-3m (COD 9008675).", "The least direct gap lies at the zone-boundary point k = (0.5, 0, 0.5). Here k is in the reciprocal axes of the conventional cell.", "Without a U, the gap in r²SCAN of a compound with moments on an open d shell can be several times too narrow."]}, "run_times": {"relaxation_and_ground_state": ["The learned potential PET-OMat, first guess at the structure, which DFT may not use (14 atoms): 12 s on 4 vCPUs (Intel Xeon).", "r²SCAN single point, 3 runs (14 atoms, spin-polarised): from 13 s (48 k-points) to 15 s (4×4×4 k-mesh, light settings) on 4 vCPUs (Intel Xeon), summing to 41 s.", "r²SCAN single point, 10 runs (spin-polarised): from 8 s (14 atoms, 72 k-points, light settings) to 24 s (28 atoms, 32 k-points, light settings) on 16 vCPUs, summing to 2.3 min.", "r²SCAN relaxation, 2 runs (14 atoms, 72 k-points, spin-polarised): 14 s (6 steps) and 17 s (7 steps) on 16 vCPUs (Intel Xeon).", "r²SCAN single point with band energies, 4 runs (14 atoms, spin-polarised): from 10 s (48 k-points, bands at 18 k-points) to 2.3 min (144 k-points, bands at 143 k-points) on 16 vCPUs (Intel Xeon), summing to 3.4 min.", "r²SCAN+SOC single point with band energies (14 atoms, 48 k-points, bands at 18 k-points): 18 s on 16 vCPUs (Intel Xeon).", "Together these used 1.8 vCPU-hours."]}}